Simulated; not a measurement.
{"formula": "ZrNb2Ru5B2", "space_group": "Cmmm", "property": "relaxed structure and formation energy", "method": {"name": "r²SCAN", "program": "dft", "known_error": "On alloys and other crystals with few anions or none in our tests, it missed measured formation enthalpies by 0.05 eV per atom and volumes by 1.5% on average. Its competing phases and elements may have used any of our builds. Put on one zero, their energies agreed within 0.13 meV per atom in nine of ten, but about one magnetic run in fifty ended in another state."}, "notes": ["A learned potential took the relaxation's first steps, and DFT finished it. No distortion of lower symmetry was looked for, except any that an order of spins or orbitals brings, so the crystal may be unstable against one.", "The hull is built from a list of measured and predicted phases of these elements, in the same method. Most of those were relaxed by a learned potential and then loosely by DFT, which in a few left the potential's cell as it was.", "In our tests the cohesive energies of 22 transition metals missed by 0.4 eV per atom on average, and a compound carries its elements' errors in proportion.", "The states at the Fermi level are averaged over about 0.1 eV.", "A label such as Nb1 counts that element's sites, in the structure's order.", "Our list of phases has no other structure of this formula, so none was compared."], "values": {"formation_energy_eV_per_atom": -0.607, "energy_above_hull_meV_per_atom": 0, "cohesive_energy_eV_per_atom": 6.85, "band_gap_eV": 0.0, "states_at_fermi_level_per_eV_per_atom": 0.24, "unenhanced_sommerfeld_coefficient_mJ_per_K2_per_mol_of_atoms": 0.56, "density_g_per_cm3": 9.86, "volume_Å3_per_atom": 13.54, "magnetic_order": "none", "dimensions_of_bonding": 3, "is_polar": false, "nearest_neighbours_Å": {"Ru–B": 2.2, "Nb–Ru": 2.65, "Nb–B": 2.69, "Zr–B": 2.71}, "neighbours": {"Zr": "3 B (1 at 2.71 and 2 at 2.85 Å), 10 Ru (2 at 2.80, 4 at 2.89 and 4 at 2.99 Å), 2 Zr at 3.05 Å and 2 Nb at 3.47 Å", "Nb1": "8 Ru at 2.65 Å, 4 Nb (2 at 3.05 and 2 at 3.48 Å) and 2 Zr at 3.47 Å", "Nb2": "3 B (1 at 2.69 and 2 at 2.84 Å), 10 Ru (2 at 2.79, 4 at 2.83 and 4 at 2.92 Å) and 4 Nb (2 at 3.05 and 2 at 3.48 Å)", "Ru1": "4 B at 2.22 Å, 6 Ru (4 at 2.71 and 2 at 3.05 Å) and 4 Nb at 2.79 Å", "Ru2": "4 B at 2.23 Å, 6 Ru (4 at 2.76 and 2 at 3.05 Å) and 4 Zr at 2.80 Å", "Ru3 and Ru4": "2 B at 2.20 Å (88° apart), 4 Nb at 2.65 to 2.92 Å, 6 Ru at 2.71 to 3.12 Å and 2 Zr at 2.89 to 2.99 Å", "B1": "6 Ru (4 at 2.20 and 2 at 2.23 Å), 1 Nb at 2.69 Å and 2 Zr at 2.85 Å", "B2": "6 Ru (4 at 2.20 and 2 at 2.22 Å), 1 Zr at 2.71 Å and 2 Nb at 2.84 Å"}, "lowest_mixture_of_other_formulas": [{"formula": "Zr3Nb3Ru10B4", "space_group": "Amm2", "share_of_atoms": 0.667, "formation_energy_eV_per_atom": -0.649, "structure_is_by_analogy": true}, {"formula": "Nb3Ru5B2", "space_group": "P4/mbm", "share_of_atoms": 0.333, "formation_energy_eV_per_atom": -0.517, "structure_is_from": "the Materials Project"}], "energy_above_that_mixture_meV_per_atom": -3}, "structure": {"cell": {"a": 13.305, "b": 13.334, "c": 3.054}, "sites": [["Zr", "4i", 0, 0.1757, 0], ["Nb", "4e", 0.25, 0.25, 0], ["Nb", "4g", 0.3244, 0, 0], ["Ru", "2c", 0.5, 0, 0.5], ["Ru", "2d", 0, 0, 0.5], ["Ru", "8q", 0.1065, 0.3264, 0.5], ["Ru", "8q", 0.1791, 0.1042, 0.5], ["B", "4g", 0.1218, 0, 0], ["B", "4i", 0, 0.3789, 0]], "relaxed_in": "r²SCAN", "before_relaxation": {"source": "a guess, made by putting other elements into another crystal's structure, and relaxing or resizing it with learned potentials", "space_group": "Cmmm", "cell": {"a": 13.334, "b": 13.336, "c": 3.049}, "sites": [["Zr", "4i", 0, 0.1761, 0], ["Nb", "4e", 0.25, 0.25, 0], ["Nb", "4g", 0.3239, 0, 0], ["Ru", "2c", 0.5, 0, 0.5], ["Ru", "2d", 0, 0, 0.5], ["Ru", "8q", 0.1066, 0.3263, 0.5], ["Ru", "8q", 0.1794, 0.1045, 0.5], ["B", "4g", 0.1219, 0, 0], ["B", "4i", 0, 0.3798, 0]]}}, "notes_on_the_results": {"notes": ["The formation energy is relative to ω-Zr (lower in r²SCAN than its usual form), bcc Nb, hcp Ru and α-rhombohedral B.", "The relaxed crystal is itself among the listed phases, one built by analogy with a form of ScNb₂Ru₅B₂.", "No lower state came from starting with parallel or opposed spins.", "Its electrons could fill whole bands, but these overlap the next by at least 0.95 eV."]}, "run_times": {"relaxation_and_ground_state": ["The learned potential PET-MAD, first guess at the structure, which DFT may not use (20 atoms): 24 s on 4 vCPUs (Intel Xeon).", "r²SCAN single point, 4 runs (20 atoms): from 15 s (112 k-points, light settings) to 39 s (32 k-points, spin-polarised) on 4 vCPUs (AMD EPYC), summing to 99 s.", "r²SCAN single point, 9 runs: from 9 s (20 atoms, 112 k-points, spin-polarised, light settings) to 31 s (40 atoms, 56 k-points, spin-polarised, light settings) on 16 vCPUs (AMD EPYC), summing to 2.8 min.", "r²SCAN relaxation (20 atoms, 128 k-points, 5 steps): 10 s on 16 vCPUs (AMD EPYC).", "r²SCAN single point with band energies (20 atoms, 162 k-points, bands at 139 k-points): 23 s on 16 vCPUs (AMD EPYC).", "Together these used 61 vCPU-minutes."]}}